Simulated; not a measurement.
{"fragment": "SiI4", "formula": "SiI4", "face": "CoSi(100)", "about": "Part of a network of reactions for the thermal atomic layer deposition of CoSi on itself. The slab was cut from the crystal at rev-vdW-DF2's lattice (a = 4.419 Å), and is 7.5 Å thick, with its lowest 50% of atoms held and Co and Si outermost. In rev-vdW-DF2 it had the lowest surface energy, by only 1 to 3%, of 29 endings of 6 low-index faces that aren't polar, each in its smallest cell, at chemical potentials midway between those of the film's equilibria with its two neighbouring solids. In rev-vdW-DF2's tests of this slab with Cl, CO and an adatom, a finer k-mesh than the energies' moved an energy of adsorption by up to 0.008 eV (0.5%), a wider cell (where the site was the same) by 0.005 eV (0.3%), and more held layers by 0.01 eV (0.7%), where the percentages are of those energies' mean size. The clean slab has no moment in rev-vdW-DF2, but r²SCAN+rVV10 has a magnetic state that is 20 meV an atom lower, which isn't used.", "method": "Plane-wave PAW DFT. rev-vdW-DF2 made the structures and vibrations, from starts that learned potentials proposed, and r²SCAN+rVV10, optB88-vdW and RPBE are single points on those structures. optB88-vdW is close kin to rev-vdW-DF2, so their agreement shows little, and RPBE has no dispersion, so it binds large fragments too weakly. A star marks what is adsorbed. Each fragment is alone in its cell on a clean face, where a film that grows is crowded and rough. Energies are electronic, with no zero-point energy unless they say so. The slab is Co48Si48, with its lowest 48 atoms held, in a cell of 1.17 nm² by 25 Å, with a dipole correction. Its k-mesh is 2×2 shifted for structures and 3×3 for energies, which are extrapolated from a Gaussian smearing of 0.2 eV. Each energy had a search for lower electronic states. rev-vdW-DF2's also tested for a magnet, and the other methods have spin only where it found one. Free molecules and solids were relaxed in rev-vdW-DF2 too, in cells and meshes of their own, and each method has one cutoff for them and the slab. Atoms count as bonded within 1.22 times the sum of their covalent radii plus 0.1 Å, and hollows of different stacking aren't told apart. Wavenumbers are with the slab held still, so by the reduced mass the stretch of a bond to one of its atoms is too low, by up to about half where that atom is much the lighter.", "search": "The learned potential PET-MAD relaxed 112 starts, which were made by bringing the free molecule down onto the face, and as that could put its centre on the slab, 72 more that were docked. It then tried 96 changes to the lowest. Another learned potential relaxed 144 more starts. DFT relaxed 2 of the proposed structures.", "known_errors": ["Against 9 binding energies of H, O and small molecules on Ru, Rh and Ir, derived from measurements, the mean absolute error was 0.33 eV (29% of the mean size) in rev-vdW-DF2, 0.49 (43%) in r²SCAN+rVV10, 0.33 (29%) in optB88-vdW and 0.29 (25%) in RPBE. In rev-vdW-DF2, all of them were too strong. RPBE's error is mostly that of NH₃ and two alkanes, which it binds too weakly or not at all. In rev-vdW-DF2, 7 differences between them of over 0.2 eV (0.61 on average) were 25% off, and 100% had the right sign. So rev-vdW-DF2 missed our pass mark (0.2 eV and 25%, with differences under 50% off and 85% right in sign). Trends between faces are barely tested. No measured case had a halogen, a precursor or a large ligand, or was on Mo or a compound.", "A random 75 early fragments were searched again, about three times as hard and from another seed. In rev-vdW-DF2 that found a state over 0.1 eV lower (3% of a mean formation energy) in 6 of them, by at most 0.8 eV. The larger ones among them had had about 50 to 65 starts on PET-MAD, where later ones have 112."], "first_starts_that_became_something_else_on_PET-MAD": {"SiI3* + I*": 4}, "adsorption_energy_eV": {"reaction": "SiI4(g) → SiI4*", "rev-vdW-DF2": -3.47, "r²SCAN+rVV10": -3.54, "optB88-vdW": -3.48, "RPBE": -1.45, "range": "2.09 eV, 70% of their mean size (0.07 eV without RPBE)", "signs": "agree"}, "formation_energy_eV": {"reaction": "4 HI(g) + SiH4(g) → SiI4* + 4 H2(g)", "rev-vdW-DF2": -6.13, "r²SCAN+rVV10": -6.3, "optB88-vdW": -6.22, "RPBE": -3.77, "range": "2.53 eV, 45% of their mean size (0.17 eV without RPBE)", "signs": "agree"}, "desorption": {"about": "Whole, by detailed balance with an ideal gas, assuming that every collision sticks with no barrier, on 15 sites a nm². It may react sooner. The adsorbate's atoms vibrate harmonically on a rigid slab, with imaginary modes and those under 50 cm⁻¹ raised to that, which understates the entropy of what is loosely bound.", "°C": [200, 300, 400], "rev-vdW-DF2_zero_point_change_on_adsorbing_eV": -0.02, "free_energy_of_adsorption_at_10_Pa_eV": {"rev-vdW-DF2": [-2.17, -1.91, -1.66], "r²SCAN+rVV10": [-2.24, -1.99, -1.73], "optB88-vdW": [-2.18, -1.92, -1.67], "RPBE": [-0.15, 0.11, 0.36]}, "log10_rate_constant_per_s": {"rev-vdW-DF2": [-19.6, -13.3, -9.0], "r²SCAN+rVV10": [-20.4, -14.0, -9.5], "optB88-vdW": [-19.7, -13.4, -9.0], "RPBE": [1.9, 4.4, 6.2], "range": [22.3, 18.4, 15.7], "range_without_RPBE": [0.8, 0.7, 0.5]}}, "in_rev-vdW-DF2": {"bonded": "I to 1 Co (×4); Si to 1 Si", "bonds_to_the_slab_Å": {"I1–Co(s)": [2.56], "Si2–Si(s)": [2.44], "I3–Co(s)": [2.55], "I4–Co(s)": [2.56], "I5–Co(s)": [2.55]}, "own_bonds_Å": {"I1–Si2": 2.82, "Si2–I3": 2.96, "Si2–I4": 2.83, "Si2–I5": 2.97}, "bader_charge_e": -0.53, "bader_charges_e": {"I1": -0.27, "Si2": 0.56, "I3": -0.28, "I4": -0.27, "I5": -0.27}, "work_function_eV": {"clean": 4.79, "with_it": 4.98}, "d_band_centre_of_the_bonded_atoms_when_clean_eV": -1.05, "largest_move_of_a_slab_atom_Å": 0.15, "wavenumbers_cm-1": "26 30 33 55 62 65 70 77 98 105 109 112 138 144 265", "poses_and_their_eV_above_it_on_the_structures_mesh": [["I to 1 Co (×4); Si to 1 Si", 0.0], ["I to 1 Co (×3); Si to 1 Si", 0.43]], "structure_Å": "I1 0.00 0.00 2.61; Si2 0.08 -2.79 2.21; I3 3.00 -3.01 2.59; I4 -2.73 -2.85 2.54; I5 0.13 -5.74 2.54; Co(s) -0.17 -0.05 0.06; Si(s) 0.84 -2.20 -0.03; Co(s) 2.99 -3.22 0.05; Co(s) -3.23 -3.18 0.05; Co(s) -0.13 -6.29 0.07"}, "run_times": ["a search for a fragment's poses with the learned potential PET-MAD (101 atoms): 1,104 s on 16 vCPUs (AMD EPYC).", "relaxations with a learned potential, and not DFT (101 atoms): 21 s on one shared H100.", "rev-vdW-DF2 relaxation of a slab, 3 runs (96 to 101 atoms): 26 to 137 s each on 16 vCPUs (AMD EPYC).", "rev-vdW-DF2 single point on a slab, with a search for lower electronic states, 3 runs (96 to 101 atoms): 18 to 753 s each on 16 vCPUs (AMD EPYC, Intel Xeon).", "r²SCAN+rVV10 single point on a slab, with a search for lower electronic states, 2 runs (96 to 101 atoms): 173 to 256 s each on 16 vCPUs (AMD EPYC).", "optB88-vdW single point on a slab, with a search for lower electronic states, 2 runs (96 to 101 atoms): 42 to 97 s each on 16 vCPUs (AMD EPYC).", "RPBE single point on a slab, with a search for lower electronic states, 2 runs (96 to 101 atoms): 36 to 68 s each on 16 vCPUs (AMD EPYC, Intel Xeon).", "rev-vdW-DF2 force constants of an adsorbate by finite differences in the DFT code (101 atoms): 659 s on 16 vCPUs (AMD EPYC)."]}